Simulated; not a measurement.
{"formula": "CrNi3Ir", "space_group": "P2_1/m", "property": "Bader charges", "method": {"name": "r²SCAN, with Bader's analysis of the density", "program": "our DFT code", "known_error": "In our tests on over 100 crystals, our DFT code's and VASP's mean charges of an element differed by 0.01 e in the median, and by about 0.3 e at most, in perchlorates, where our DFT code's match a calculation with all the electrons."}, "notes": ["Sites are numbered by element in the order of the structure's list, and are given only where an element's atoms differ by 0.05 e or more.", "A Bader charge is not an oxidation state: in a salt it's usually smaller, and in an alloy it also counts how the atoms share the space.", "Our own script averages the atoms' charges, and gives any maximum of the density on a bond between two like atoms of a non-metal or metalloid to those atoms.", "Electrons between the atoms, as in an electride, count as an atom's unless the density has a maximum there.", "The values leave out spin–orbit coupling.", "The remaining notes are on the crystal's structure and ground state.", "r²SCAN puts the magnetic metals Cr, Fe and Co too low in energy beside many of their compounds, so one that has been made can seem unstable, most of all where that element is among its competing phases.", "r²SCAN can give a metal moments that are too large, or that the real one lacks, and can choose the wrong order."], "values": {"mean_charges_e": {"Cr": 0.79, "Ni": -0.03, "Ir": -0.69}, "charges_of_unlike_sites_e": {"Ni1": 0.09, "Ni2": -0.12, "Ni3": -0.06}, "mean_basin_volumes_Å3": {"Cr": 10.1, "Ni": 10.7, "Ir": 16.6}}, "structure": {"cell": {"a": 4.459, "b": 4.134, "c": 6.763, "beta": 109.1}, "sites": [["Cr", "2e", 0.1421, 0.25, 0.1048], ["Ni", "2e", 0.3452, 0.25, 0.5085], ["Ni", "2e", 0.5271, 0.25, 0.8986], ["Ni", "2e", 0.9275, 0.25, 0.6925], ["Ir", "2e", 0.7398, 0.25, 0.2963]], "relaxed_in": "r²SCAN", "starting_structure": "a calculated one from the Alexandria database"}, "ground_state": {"method": "r²SCAN", "program": "our DFT code", "energy_above_hull_meV_per_atom": 107, "magnetic_order": "antiferromagnetic"}, "run_times": {"this_property": ["Our DFT code, r²SCAN single point with Bader charges (20 atoms, 384 k-points, spin-polarised): 3.1 min on 16 vCPUs (Intel Xeon)."]}}